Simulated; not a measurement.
{"subject": "Diffusion of one Au adatom on Ag(111) under 3% of biaxial compression", "series": ["Adatoms on Ag(111) under 3% of biaxial compression, in which the adatom changes", "Au adatoms on Ag(111), under strain, in which the biaxial strain changes"], "substrate": "The cell has Ag₆₄ and one adatom, in 11.19 × 11.19 Å at 60°, and is 22.6 Å high. It was cut from the fcc crystal (a = 4.077 Å in r²SCAN+rVV10), with close-packed rows along x, and its lowest 32 atoms are held. The clean slab was relaxed in each semilocal method, also from one random shake, which found nothing lower by over 0.02 eV. No other reconstruction was tried, whatever the real face does.", "method": {"r²SCAN+rVV10": "Plane-wave PAW in the DFT code, with a cutoff of 450 eV (the middle of a smooth one), 3 × 3 k-points centred on Γ, Gaussian smearing of 0.15 eV extrapolated to zero, and a dipole correction. Sites and saddles were run without spin, unless a test of each found a lower magnetic state. Each site and saddle is converged to 0.03 eV/Å on DFT's own forces, and each saddle's DFT curvature along its path is negative or nearly zero, unless a doubt says otherwise. Forces had an SCF tolerance of 1e-6 eV an atom, which is looser than the default. Each energy had the default, and the program's search for lower electronic states.", "PBEsol": "Converged in the same way at its own lattice constant (-0.6%), with a cutoff of 420 eV. Its points began at r²SCAN+rVV10's, and it had no search of its own for other sites or paths.", "RPBE": "Converged in the same way at its own lattice constant (+3.3%), with a cutoff of 420 eV. Its points began at r²SCAN+rVV10's, and it had no search of its own for other sites or paths.", "search": "The learned potential PET-MAD-S v1.6.0, corrected to this case's 9 r²SCAN+rVV10 points, proposed the structures. From 6 unlike places it found 2 sites and traced 1 path between sites, and 4 exchanges with one surface atom, of which DFT followed the lowest if it came within about 0.6 eV of the hops. Every energy here is DFT's, but which sites a saddle joins, and the stability of each point in other directions, rest on that corrected potential. An exchange that DFT didn't follow can still end far below the adatom's lowest site.", "left_out": "The energies have no zero-point or thermal part, and no spin–orbit coupling. The cell is neutral, and the surface has no defects but those named."}, "known_errors": ["No measurement on a strained, capped, alloyed or partly covered metal was compared. Against 87 measured barriers on flat faces, mostly of metals, r²SCAN+rVV10's median error is 26% (0.08 eV), more often too high than too low, which misses our mark of 20%. Between cases that share an adatom or a substrate and differ by over 0.1 eV, it has the right order in 169 of 186 pairs, with a mean error of 47% of the mean difference. The measurements have errors too, and those of different laboratories sometimes differ severalfold. On the 67 that all three have, the median errors are 25% in r²SCAN+rVV10, 26% in PBEsol and 19% in RPBE.", "Against 26 measured adsorption energies of metal atoms, nearly all on metals, r²SCAN+rVV10's median error is 26% (0.53 eV; always guessing the measured median gives 15%), and it binds too strongly in 21. That misses our mark of 10%.", "A harder search from other starts, begun on another potential, was made for 24 random cases of this sort. It changed none of 31 barriers by over 0.03 eV, and 2 more had a value in only one of the searches. Rearranged structures are only met by chance, and it met one over 0.1 eV below the usual search's lowest in 1 of those cases. In one its lowest site was 1.6 eV (20%) higher.", "In 15 random cases on flat metals, two more layers with a finer k-mesh and more vacuum changed barriers by a mean of 0.01 eV (2% of their mean size) and at most 0.03 eV, and adsorption energies by a mean of 0.04 eV (1% or less of their mean size) and at most 0.14 eV. In 1 case the larger cell gave no barrier. In one more the two cells' lowest sites were unlike structures, 2.8 eV apart.", "In 11 random cases on flat metals, a wider cell changed barriers by a mean of 0.01 eV (3% of their mean size) and at most 0.07 eV, and adsorption energies by a mean of 0.04 eV (1% of their mean size) and at most 0.11 eV. In one more the two cells' lowest sites were unlike structures, 1.1 eV apart."], "meanings": "An adsorption energy is from the clean slab and the free atom, and is negative where the atom binds. A barrier for hopping is the highest saddle on the lowest route that was found from the adatom's lowest site to a copy of it, less that site's energy. A structure counts as rearranged, and not as a site, if an atom of the slab has left its place, or if the adatom lies over 2 Å below where it would touch the slab from above (by covalent radii).", "energies_eV": {"barrier for hopping, in the easiest direction": {"r²SCAN+rVV10": 0.054, "PBEsol": 0.063, "RPBE": 0.058}, "adsorption energy": {"r²SCAN+rVV10": -2.943, "PBEsol": -2.808, "RPBE": -1.994}}, "agreement_between_methods": ["The barrier for hopping spans 0.009 eV among these 3 methods, or 15% of their mean size.", "The adsorption energy spans 0.949 eV among these 3 methods, or 37% of their mean size.", "They agree on the sign of each energy that more than one of them gives."], "rates_per_second": {"about": "At 25, 100, 250 and 400 °C, for crossing one copy of that saddle from the site that its barrier counts from, by transition-state theory with no tunnelling or recrossing. Every method takes r²SCAN+rVV10's prefactors, which treat the adatom alone, on a held slab, as a quantum harmonic oscillator. The prefactors haven't been checked against measurements, and an error of 0.1 eV in a barrier changes a rate 49-fold at 25 °C and 5.6-fold at 400 °C.", "hopping, in the easiest direction": {"prefactor": "1.1e12, 1.1e12, 1.1e12, 1.1e12 (from vibrations of 1.4, 1.5 and 3.2 THz at the site, and 1.9 and 3.2 THz across the saddle)", "note": "The barrier is under 3 kT from 25 °C in r²SCAN+rVV10, PBEsol and RPBE. The motion is then no longer by separate hops, and the rate is only a scale.", "r²SCAN+rVV10": "1.4e11, 2.1e11, 3.4e11, 4.4e11", "PBEsol": "9.6e10, 1.6e11, 2.7e11, 3.7e11", "RPBE": "1.2e11, 1.8e11, 3.1e11, 4.1e11", "fastest_over_slowest": "1.4, 1.3, 1.2, 1.2"}}, "routes_in_r²SCAN+rVV10": {"barrier for hopping, in the easiest direction": "Routes of this height span the whole plane. On the corrected potential one of them has 2 moves, of 1.6 and 1.6 Å, and advances by (-2.8, 0.0) Å."}, "sites_and_saddles_in_r²SCAN+rVV10": {"lowest site": {"place": "an fcc hollow (above no atom of the second layer)", "nearest_neighbours_A": "3 Ag at 2.70", "height_over_the_clean_slab's_outermost_atom_A": 2.12, "most_displaced_atom_of_the_slab": "Ag, by 0.04 Å", "adatom's_Bader_charge_e": -0.3, "adatom's_Hirshfeld_moment_muB": 0.0, "change_in_the_work_function_eV": 0.02, "atoms_around_the_adatom_A": "Au 0.00 0.00 0.00; Ag 0.00 1.65 -2.14; Ag -1.43 -0.83 -2.14; Ag 1.43 -0.83 -2.14; Ag -2.80 1.61 -2.11; Ag 2.80 1.61 -2.11; Ag 0.00 -3.24 -2.11"}, "saddle of the hop": {"energy_over_the_lowest_site_eV": 0.054, "place": "a bridge", "nearest_neighbours_A": "2 Ag at 2.65, 1 Ag at 3.05, 1 Ag at 3.08", "height_over_the_clean_slab's_outermost_atom_A": 2.09, "most_displaced_atom_of_the_slab": "Ag, by 0.16 Å", "adatom's_Bader_charge_e": -0.3, "adatom's_Hirshfeld_moment_muB": 0.0, "change_in_the_work_function_eV": 0.01, "adatom's_rough_share_of_the_motion_along_the_path": 0.95, "atoms_around_the_adatom_A": "Au 0.00 0.00 0.00; Ag -0.72 -1.28 -2.20; Ag 0.75 1.27 -2.20; Ag -2.04 1.18 -1.94; Ag 2.07 -1.19 -1.94; Ag -3.50 -1.23 -2.09; Ag -0.68 3.65 -2.09; Ag 0.72 -3.66 -2.10; Ag 3.53 1.21 -2.10"}, "other site 1": {"energy_over_the_lowest_site_eV": 0.005, "place": "an hcp hollow (above an atom of the second layer)", "nearest_neighbours_A": "3 Ag at 2.70", "height_over_the_clean_slab's_outermost_atom_A": 2.13, "most_displaced_atom_of_the_slab": "Ag, by 0.04 Å", "adatom's_Bader_charge_e": -0.3, "adatom's_Hirshfeld_moment_muB": 0.0, "change_in_the_work_function_eV": 0.02, "atoms_around_the_adatom_A": "Au 0.00 0.00 0.00; Ag 0.00 -1.65 -2.14; Ag 1.42 0.82 -2.15; Ag -1.43 0.82 -2.14; Ag 2.80 -1.62 -2.11; Ag 0.00 3.23 -2.11; Ag -2.81 -1.62 -2.11"}}, "clean_surface": {"work_function_eV": {"r²SCAN+rVV10": 4.52, "PBEsol": 4.64, "RPBE": 4.24}, "top_layer's_d_band_centre_from_the_Fermi_level_eV": {"r²SCAN+rVV10": {"Ag": -4.57}}}, "free_atom": {"moment_muB": {"r²SCAN+rVV10": 1.0, "PBEsol": 1.0, "RPBE": 1.0}}, "run_times": ["r²SCAN+rVV10 relaxation of a bulk metal in the DFT code (1 atoms): 8 s on 8 vCPUs (AMD EPYC).", "r²SCAN+rVV10 relaxation of a clean slab (64 atoms): 320 s on 16 vCPUs (AMD EPYC).", "search for sites and paths on the learned potential PET-MAD-S v1.6.0 (65 atoms): 208 s on 8 vCPUs (AMD EPYC).", "r²SCAN+rVV10 single points that steer the search in the DFT code, 2 runs (65 atoms): 9 to 19 s each on one H100.", "search for sites and paths on the learned potential PET-MAD-S v1.6.0, corrected to the DFT points so far, 2 runs (65 atoms): 156 to 305 s each on 8 vCPUs (AMD EPYC).", "r²SCAN+rVV10 points that settle a minimum, and its search for lower states, in the DFT code, 2 runs (65 atoms): 31 to 50 s each on one H100.", "r²SCAN+rVV10 points that settle a saddle, and its search for lower states, in the DFT code (65 atoms): 39 s on one H100.", "r²SCAN+rVV10 single point of a clean slab, with the search for lower states, in the DFT code (64 atoms): 484 s on 16 vCPUs (AMD EPYC).", "r²SCAN+rVV10 states of a free atom in the DFT code (1 atoms): 21 s on 8 vCPUs (AMD EPYC).", "r²SCAN+rVV10 single points for the adatom's vibrations in the DFT code, 2 runs (65 atoms): 21 s each on one H100.", "PBEsol relaxation of a bulk metal in the DFT code (1 atoms): 8 s on 8 vCPUs (AMD EPYC).", "PBEsol relaxation of a clean slab, 2 runs (64 atoms): 29 to 242 s each on 16 vCPUs (AMD EPYC, Intel Xeon).", "PBEsol single point of a clean slab, with the search for lower states, in the DFT code (64 atoms): 573 s on 16 vCPUs (Intel Xeon).", "PBEsol states of a free atom in the DFT code (1 atoms): 10 s on 8 vCPUs (AMD EPYC).", "PBEsol points that settle a minimum, and its search for lower states, in the DFT code, 2 runs (65 atoms): 26 to 27 s each on one H100.", "PBEsol points that settle a saddle, and its search for lower states, in the DFT code (65 atoms): 28 s on one H100.", "RPBE relaxation of a bulk metal in the DFT code (1 atoms): 8 s on 8 vCPUs (AMD EPYC).", "RPBE relaxation of a clean slab, 2 runs (64 atoms): 37 to 377 s each on 16 vCPUs (AMD EPYC 9755, Intel Xeon).", "RPBE single point of a clean slab, with the search for lower states, in the DFT code (64 atoms): 329 s on 16 vCPUs (AMD EPYC).", "RPBE states of a free atom in the DFT code (1 atoms): 9 s on 8 vCPUs (AMD EPYC).", "RPBE points that settle a minimum, and its search for lower states, in the DFT code, 2 runs (65 atoms): 26 to 31 s each on one H100.", "RPBE points that settle a saddle, and its search for lower states, in the DFT code (65 atoms): 56 s on one H100."]}